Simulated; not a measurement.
{"formula": "Rb3Mn2Se4", "space_group": "C2/c", "property": "band gap", "method": {"name": "HSE06, without phonons or spin–orbit coupling", "program": "dft", "known_error": "In our tests HSE06 left no gap in two magnets that are measured to have one of about 1 eV or more."}, "notes": ["The calculation keeps the crystal's symmetry, so it could miss a gap that needs orbitals or charges to order, or atoms to pair.", "The remaining notes are on the crystal's structure and ground state.", "r²SCAN+rVV10 can give a metal moments that are too large, or that the real one lacks, and can choose the wrong order."], "structure": {"cell": {"a": 14.857, "b": 10.995, "c": 6.891, "beta": 92.59}, "sites": [["Rb", "4e", 0, 0.0971, 0.25], ["Rb", "8f", 0.116, 0.3663, 0.5267], ["Mn", "8f", 0.2138, 0.1263, 0.9412], ["Se", "8f", 0.1252, 0.3125, 0.0157], ["Se", "8f", 0.1728, 0.0666, 0.6017]], "relaxed_in": "r²SCAN+rVV10", "starting_structure": "a calculated one from the Alexandria database"}, "values": {"band_gap_eV": 0.0}, "ground_state": {"method": "r²SCAN+rVV10", "program": "dft", "energy_above_hull_meV_per_atom": 41, "band_gap_eV": 0.0, "magnetic_order": "antiferromagnetic"}, "run_times": {"this_property": ["HSE06 single point with band energies, 2 runs (18 atoms, 36 k-points, bands at 9 k-points, spin-polarised): 2.4 to 3.6 min each on 32 vCPUs (Intel Xeon).", "PBEsol+U single point, 2 runs (18 atoms, 9 k-points, spin-polarised): 17 to 20 s each on 4 vCPUs (Intel Xeon).", "PBEsol+U search for the lowest filling of the orbitals (18 atoms, 9 k-points, spin-polarised, light settings): 36 s on 4 vCPUs (Intel Xeon).", "Together these used 3.3 vCPU-hours."]}}